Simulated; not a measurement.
{"formula": "Cu2SiS3", "space_group": "Cc", "property": "second-order optical susceptibility", "method": {"name": "r²SCAN perturbation theory to third order, for the electrons at low frequency with the ions held", "program": "The DFT code, with our own scripts for the figures over directions", "known_error": "In our tests on CdTe, ZnGeP₂, GaAs and ZnO, whose gaps in r²SCAN are under 1.5 eV, the largest entries were 1.2, 1.2, 1.35 and 3.2 times those measured with infrared light (ZnO's by Zu et al., arXiv:2304.14532), and a smaller entry was far rougher."}, "notes": ["The response has local fields but no excitons, and keeps r²SCAN's own gap, which is about 1.0 eV on its k-mesh, though a mesh can miss the band edges.", "d is half of χ⁽²⁾, in Voigt's notation with x along a, y along b and z normal to both. Symmetry, and Kleinman's at low frequency, gives the entries that aren't listed, and all change sign in the inverted crystal.", "A powder's d is Kurtz and Perry's root mean square over orientations, which ignores phase matching. The largest d is a size, without its sign.", "Copper's filled 3d levels lie too high in r²SCAN, which often makes the gap far too narrow, so the electrons' response may be several times too large.", "The remaining notes are on the crystal's structure and ground state.", "A crystal with this formula and space group has been made, but this one began from another, predicted structure, and needn't have the same arrangement of atoms.", "r²SCAN puts Cu's and Ag's filled d levels too high, so such a compound's gap is typically 0.6 to 1.1 eV too narrow, and can close."], "caution": "The crystal's structure or ground state is in some doubt; see the notes after the results.", "structure": {"cell": {"a": 10.975, "b": 6.319, "c": 7.01, "beta": 120.54}, "sites": [["Cu", "4a", 0, 0.0807, 0], ["Cu", "4a", 0.1671, 0.4139, 0.5263], ["Si", "4a", 0.3163, 0.0831, 0.9914], ["S", "4a", 0.1274, 0.0865, 0.3744], ["S", "4a", 0.2924, 0.4044, 0.9005], ["S", "4a", 0.4456, 0.0746, 0.3682]], "relaxed_in": "r²SCAN", "starting_structure": "a calculated one from the Alexandria database"}, "values": {"powder_d_pm_per_V": 58.6, "largest_d_with_pump_and_harmonic_polarised_alike_pm_per_V": 104, "light_polarised_for_that_d": "at θ = 12° from z and φ = 180° from x", "d_pm_per_V": {"d33": -97.2, "d11": -59.8, "d32": -31.0, "d13": 20.3, "d31": -11.7, "d12": -4.97}, "refractive_indices_for_light_polarised": {"at θ = 88° from z and φ = 180° from x": 2.77, "along b": 2.821, "at θ = 2° from z and φ = 0° from x": 2.91}, "miller_ratio_pm_per_V": 0.168}, "ground_state": {"method": "r²SCAN", "program": "dft", "energy_above_hull_meV_per_atom": 22, "magnetic_order": "none"}, "notes_on_the_results": {"notes": ["Miller's ratio is the powder's d over the cube of the mean linear susceptibility. The run bounds its own numerical error at 0.07 pm/V in an entry of d.", "The remaining notes are on the crystal's structure and ground state.", "Another structure of this formula, one from the Materials Project in space group Cc too but with its atoms arranged differently, lies 16 meV per atom below the crystal."]}, "run_times": {"this_property": ["r²SCAN DFPT Raman tensors and χ⁽²⁾ with their ground state (12 atoms, 4×4×4 k-mesh, 294-point k-mesh for the density and further k-points of its own for the field's response): 16 min on 16 vCPUs (AMD EPYC)."]}}